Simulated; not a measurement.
{"formula": "CaAuSn", "space_group": "F-43m", "property": "relaxed structure and formation energy", "method": {"name": "r²SCAN", "program": "our DFT code", "known_error": "On alloys and other crystals with few anions or none in our tests, it missed measured formation enthalpies by 0.05 eV per atom and volumes by 1.5% on average. Its competing phases and elements may have used any of our builds. Put on one zero, their energies agreed within 0.13 meV per atom in nine of ten, but about one magnetic run in fifty ended in another state."}, "notes": ["A learned potential took the relaxation's first steps, and DFT finished it. No distortion of lower symmetry was looked for, except any that an order of spins or orbitals brings, so the crystal may be unstable against one.", "The values with spin–orbit coupling rest on a further run, with no atom moved. All the others leave it out. In our tests on six compounds, our DFT code and VASP differed by 0.01 eV per atom on average in the coupling's effect on the formation energy.", "The hull is built from a list of measured and predicted phases of these elements, in the same method. Most of those were relaxed by a learned potential and then loosely by DFT, which in a few left the potential's cell as it was.", "In our tests the cohesive energies of 22 transition metals missed by 0.4 eV per atom on average, and a compound carries its elements' errors in proportion.", "The states at the Fermi level are averaged over about 0.1 eV.", "The formation energy is relative to fcc Ca, fcc Au and grey Sn.", "r²SCAN puts grey tin, the reference for Sn, about 0.1 eV per atom too far below white tin, the metal (against the real difference in Mehl et al., arXiv:2010.07168). So a metal's formation energy can be about 0.1 eV too high for each Sn atom, as our fit to measured intermetallics also finds, with a wide scatter. That changes its energy above the hull only where elemental Sn is a competing phase."], "values": {"formation_energy_eV_per_atom": -0.712, "energy_above_hull_meV_per_atom": 90, "cohesive_energy_eV_per_atom": 3.63, "band_gap_eV": 0.0, "states_at_fermi_level_per_eV_per_atom": 0.69, "unenhanced_sommerfeld_coefficient_mJ_per_K2_per_mol_of_atoms": 1.63, "density_g_per_cm3": 7.56, "volume_Å3_per_atom": 26.03, "magnetic_order": "none", "formation_energy_with_spin_orbit_eV_per_atom": -0.726, "band_gap_with_spin_orbit_eV": 0.0, "states_at_fermi_level_with_spin_orbit_per_eV_per_atom": 0.63, "dimensions_of_bonding": 3, "is_polar": false, "nearest_neighbours_Å": {"Au–Sn": 2.94, "Ca–Au": 2.94}, "neighbours": {"Ca": "4 Au at 2.94 Å and 6 Sn at 3.39 Å", "Au": "4 Sn at 2.94 Å and 4 Ca at 2.94 Å", "Sn": "4 Au at 2.94 Å and 6 Ca at 3.39 Å"}, "lowest_mixture_of_other_formulas": [{"formula": "Ca4Au5Sn3", "space_group": "Cm", "share_of_atoms": 0.667, "formation_energy_eV_per_atom": -0.784, "structure_is_by_analogy": true}, {"formula": "Ca2AuSn2", "space_group": "C2/m", "share_of_atoms": 0.278, "formation_energy_eV_per_atom": -0.775, "structure_is_from": "Alexandria"}, {"formula": "Sn", "share_of_atoms": 0.056}], "energy_above_that_mixture_meV_per_atom": 26}, "measured": ["Measured on CaSnAu (Pnma): volume 23.54 Å³/atom (diffraction)."], "structure": {"cell": {"a": 6.785}, "sites": [["Ca", "4a", 0, 0, 0], ["Au", "4c", 0.25, 0.25, 0.25], ["Sn", "4b", 0.5, 0.5, 0.5]], "relaxed_in": "r²SCAN", "before_relaxation": {"source": "a calculated one from the Open Quantum Materials Database", "space_group": "F-43m", "cell": {"a": 6.838}, "sites": [["Ca", "4a", 0, 0, 0], ["Au", "4c", 0.25, 0.25, 0.25], ["Sn", "4b", 0.5, 0.5, 0.5]]}}, "notes_on_the_results": {"notes": ["The crystal lies 90 meV per atom above another structure of this formula, a measured one (COD 1510063) in space group Pnma. That structure has a formation energy of −0.802 eV per atom and 24.0 Å³ per atom, and is listed with 60 atoms in its primitive cell. On its own mesh of k-points, that structure's gap is zero in r²SCAN.", "No lower state came from starting with parallel or opposed spins."]}, "run_times": {"relaxation_and_ground_state": ["The learned potential PET-MAD, first guess at the structure, which DFT may not use (3 atoms): 23 s on 4 vCPUs (Intel Xeon).", "Our DFT code, r²SCAN single point, 8 runs: from 5 s (3 atoms, 432 k-points, light settings) to 23 s (6 atoms, 256 k-points, spin-polarised, light settings) on 4 vCPUs (Intel Xeon), summing to 90 s.", "Our DFT code, r²SCAN relaxation, 2 runs (3 atoms, 4 steps): 7 s (8×8×8 k-mesh) and 16 s (14×14×14 k-mesh) on 4 vCPUs (Intel Xeon).", "Our DFT code, r²SCAN single point with band energies (3 atoms, 8×8×8 k-mesh, bands at 108 k-points): 6 s on 4 vCPUs (Intel Xeon).", "Our DFT code, r²SCAN single point with density of states (3 atoms, 12×12×12 k-mesh): 27 s on 4 vCPUs (Intel Xeon).", "Our DFT code, r²SCAN+SOC single point with density of states (3 atoms, 12×12×12 k-mesh): 12 s on 16 vCPUs (Intel Xeon).", "Together these used 14 vCPU-minutes."]}}